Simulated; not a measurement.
{"formula": "CaMnFeC2", "space_group": "I-4m2", "property": "electric field gradients and quadrupole couplings", "method": {"name": "r²SCAN", "program": "dft", "known_error": "In our tests on 74 crystals, none a known magnet or with a U, 83 quadrupole couplings lay typically 10% from the measured ones, but small ones can be far off, and in four salts with nearly degenerate d orbitals Fe's Mössbauer splittings were mostly 1.6 to 3 times too large."}, "notes": ["The gradients are for atoms at rest. Vzz is the tensor's principal value of largest size. A coupling is the size of eQVzz/h, for the isotope's tabulated quadrupole moment Q (Stone, IAEA, INDC(NDS)-0833, 2021).", "The gradients are those of the magnetic state, whose order, uneven filling of the orbitals or slight distortion can give a site a gradient or an asymmetry that the structure's symmetry forbids. Where it makes a site's atoms differ, the largest is given. An NQR line leaves out the hyperfine field of that order, which would split it.", "The remaining notes are on the crystal's structure and ground state.", "r²SCAN puts the magnetic metals Cr, Fe and Co too low in energy beside many of their compounds, so one that has been made can seem unstable, most of all where that element is among its competing phases.", "r²SCAN can give a metal moments that are too large, or that the real one lacks, and can choose the wrong order."], "caution": "Some of these results are doubtful; see the notes after them.", "values": {"sites": {"Ca": {"Vzz_1e21_V_per_m2": -2.57, "asymmetry": 0.0, "isotope": "43Ca", "quadrupole_coupling_size_MHz": 2.54, "highest_NQR_line_MHz": 0.544}, "Mn": {"Vzz_1e21_V_per_m2": 5.85, "asymmetry": 0.0, "Vzz_axis": "along c", "isotope": "55Mn", "quadrupole_coupling_size_MHz": 46.7, "highest_NQR_line_MHz": 14.0}, "Fe": {"Vzz_1e21_V_per_m2": 1.3, "asymmetry": 0.0}, "C": {"Vzz_1e21_V_per_m2": 1.19, "asymmetry": 0.43}}}, "structure": {"cell": {"a": 3.422, "c": 10.264}, "sites": [["Ca", "2a", 0, 0, 0], ["Mn", "2c", 0, 0.5, 0.25], ["Fe", "2d", 0, 0.5, 0.75], ["C", "4e", 0, 0, 0.3402]], "relaxed_in": "r²SCAN", "starting_structure": "a calculated one from the Alexandria database"}, "ground_state": {"method": "r²SCAN", "program": "dft", "energy_above_hull_meV_per_atom": 148, "magnetic_order": "ferromagnetic", "kind_of_order_is_decided_in_this_method": false}, "notes_on_the_results": {"notes": ["By Löwdin's projections, Mn's d orbitals hold 5.77 electrons, and dxy + dx²−y² − (dxz + dyz)/2 − dz² is −0.08, with z along the axis of Vzz. These counts move charge from anions to cations, so they compare only between sites with like neighbours, and to about 0.03 electron. A positive imbalance makes Vzz more positive, but uneven p orbitals, which aren't counted, often outweigh it.", "At Ca, Fe and C, a coarser mesh of k-points may change the gradient by up to a quarter, or by 0.04 × 10²¹ V/m² where it is small.", "The remaining notes are on the crystal's structure and ground state.", "The magnetic order is undecided, since the lowest states are too close to rank with confidence."]}, "run_times": {"this_property": ["r²SCAN single point with electric field gradients (5 atoms, 6,561 k-points, spin-polarised): 52 s on 16 vCPUs (AMD EPYC).", "r²SCAN single point with electric field gradients (5 atoms, 3,087 k-points, spin-polarised): 2.3 min on 4 vCPUs (AMD EPYC).", "r²SCAN single point (5 atoms, 1,600 k-points, spin-polarised): 76 s on 4 vCPUs (AMD EPYC).", "Together these used 28 vCPU-minutes."]}}